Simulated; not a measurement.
{"title": "C₂H₅* + H* → C₂H₆(g), at the two atoms of one dimer (Ga–C₂H₅ and P–H) on GaP(001)-2×4 with mixed dimers", "sort": "recombinative desorption", "process": "epitaxy on GaP from the vapour, or its doping, pretreatment or contamination", "equation": "C₂H₅* + H* → C₂H₆(g)", "surface": "GaP(001)-2×4 with mixed dimers: one Ga–P dimer on a whole layer of paired Ga atoms. It is clean but for the reacting site. The site is the two atoms of one dimer (Ga and P), of which the first bears C₂H₅ and the second H. In the equation, * marks a group on the surface.", "series": [{"series": "recombinative desorption, as the reaction changes (crystal: GaP; face: (001)-2×4 with mixed dimers; cover of the other sites: none; site: the two atoms of one dimer)", "what_changes": "the reaction", "here": "C₂H₅* + H* → C₂H₆(g), at the two atoms of one dimer (Ga–C₂H₅ and P–H)"}, {"series": "recombinative desorption, as the crystal changes (reaction: C₂H₅* + H* → C₂H₆(g); face: (001)-2×4 with mixed dimers; cover of the other sites: none; site: the two atoms of one dimer)", "what_changes": "the crystal", "here": "GaP, at the two atoms of one dimer (Ga–C₂H₅ and P–H)"}, {"series": "recombinative desorption, as the face changes (reaction: C₂H₅* + H* → C₂H₆(g); crystal: GaP; cover of the other sites: none)", "what_changes": "the face", "here": "(001)-2×4 with mixed dimers, at the two atoms of one dimer (Ga–C₂H₅ and P–H)"}], "method": {"slab": "The slab has 7 atomic layers, and was built at the bulk's r²SCAN+rVV10 lattice constants. Its lowest two layers are held, as is the underside's ending of H on three dangling bonds in four. The top's reconstruction and cover were chosen, and weren't tested against others. For this record DFT relaxed all but the 56 held atoms of the slab's 132 (Ga₅₀P₅₀C₂H₃₀), in a periodic cell of 15.38 by 15.38 Å at 90° (2.36 nm²) that is 25 Å high. Any DFT that went into making the slab beforehand, as for its lattice constants, was done in our DFT code, another plane-wave PAW code.", "dft": "Plane-wave PAW DFT in VASP 6.6.1, with a cutoff of 500 eV, the single k-point (0.25, 0.25), Gaussian smearing of 0.02 eV and a dipole correction. Each gas is one molecule in a box, at the same cutoff. The PAW datasets are VASP's C_GW_new, Ga_d, H_GW and P_h, whose projectors are applied in real space on slabs. Structures were converged on r²SCAN+rVV10's own forces, to 0.03 eV/Å unless a doubt says otherwise, by our optimiser, in which a learned potential only chooses the next point. Each energy is then a single point from a fresh start, with its total moment held at a whole number. Where a closed shell on a slab had orbitals that polarise easily, or a narrow gap, a start with opposed moments was tried too, and a triplet if that won, if the gap was narrow or, in r²SCAN+rVV10, if one atom had filled and empty levels close together. A molecule with a small gap was tried at other total moments. Other methods began from r²SCAN+rVV10's moments, and on a slab kept an open shell's total. The lowest state is given, and that search can miss a lower one. The values in HSE06-D3(BJ), rev-vdW-DF2 and RPBE are such single points on r²SCAN+rVV10's structures, and not those methods' own minima or saddles. RPBE has no dispersion term, so can put a state that dispersion binds, as it does a large adsorbed molecule, far too high. Short launches in RPBE start each run, seed its spins, and print the charges of r²SCAN+rVV10's orbitals, which they then hold still. Their energies and forces, of which VASP can warn, aren't used.", "search": "Paths were searched with the potential PET-MAD (PET-MAD-S 1.6, learned from r²SCAN without spin), with D3(BJ) added. From 1 choice of reacting atoms it relaxed 104 poses with the bonds half made, tried to climb from 10 of them to saddles, and drove the bonds from 10 other starts, and found 16 paths, repeats included. 2 of the lowest paths were then tried in DFT. The record gives one that runs downhill from the gas if there is one, and otherwise the lowest, preferring those without side reactions. Each saddle has a negative curvature in DFT, and was followed down on both sides. A lower path, or another reaction altogether, may exist.", "zero_point_terms": "They are harmonic, from the vibrations of 14 atoms at and around the reacting bonds, with all the others held. Each is for r²SCAN+rVV10's own states, and needn't suit a method whose value is between others. DFT's are from central differences of 0.03 Å, which soften the turning of an X–H, so that a free H₂'s or HF's reads up to about 200i cm⁻¹. "}, "known_errors": ["This sort of step missed our check against measurements. Against 6 measured barriers to the desorption of H₂ from Si, Ge and diamond, and of HCl and HBr from Ge, with zero-point terms added and the lowest of our mechanisms for each, r²SCAN+rVV10 was off by 0.33 eV on average (15% of their mean size), and too high in 4. On the same structures the error was 0.34 eV (15%) in HSE06-D3(BJ), 0.43 eV (19%) in rev-vdW-DF2, 0.49 eV (21%) in RPBE. Of 8 differences over 0.3 eV between those cases, r²SCAN+rVV10 had the right sign in 8, and was off by 0.63 eV (39%) on average. Most of the references rest on desorption peaks with an assumed prefactor, and are uncertain by about 15%. The largest misses, on diamond, are each for one mechanism. These checks, and any counts of repeated searches, are from calculations in our DFT code, another code. On our DFT code's structures for 81 cases, VASP's barriers and energies differed from that code's by a mean 0.016 eV in r²SCAN+rVV10 (1.4% of their mean size), by 0.009 eV or less in HSE06-D3(BJ) and RPBE (under 1%), and by 0.031 eV in rev-vdW-DF2 (3%). In the 38 quickest of 64 cases that were repeated whole, r²SCAN+rVV10's values differed by a median 0.013 eV (1%). But three of those searches ended with another path or site, and had values up to fourfold, or 1.5 eV, apart.", "In 94 random steps of this kind, a second search with two to four times the tries found a path more than 0.1 eV lower, or one with no barrier, in 6, where barriers averaged 1.0 eV. Six slower ones hadn't ended, and neither search can find a mechanism that wasn't among its routes.", "In our DFT code, a finer k-mesh moved barriers and reaction energies by under 0.01 eV on average (under 1%), and by 0.17 eV at most.", "Energies are electronic ones, extrapolated to no smearing, with no zero-point, thermal or entropy terms and no spin–orbit coupling. They hold for this slab and coverage, and the slab's size wasn't varied for this case."], "doubts": ["Some of these results are doubtful; see the notes after them."], "reacting_bonds": {"site_and_mechanism": "the two groups join and leave", "bonds_to_form": ["C126–H125"], "bonds_to_break": ["Ga2–C126", "P3–H125"]}, "outcome": "One saddle was found on the path.", "values": [{"quantity": "barrier", "definition": "The energy of the saddle less that of the surface before the step. The path itself starts 0.44 eV above the latter, and no barrier between those two was calculated.", "eV": {"r²SCAN+rVV10": 1.54, "HSE06-D3(BJ)": 1.61, "rev-vdW-DF2": 1.52, "RPBE": 1.56}, "agreement": "The slab's 3 methods with dispersion span 0.09 eV, or 6% of r²SCAN+rVV10's value.", "zero_point_term_to_add_eV": {"r²SCAN+rVV10": -0.08}}, {"quantity": "reverse barrier", "definition": "The energy of the saddle less that of the path's end.", "eV": {"r²SCAN+rVV10": 1.55, "HSE06-D3(BJ)": 1.63, "rev-vdW-DF2": 1.58, "RPBE": 1.75}, "agreement": "The slab's 3 methods with dispersion span 0.08 eV, or 5% of r²SCAN+rVV10's value.", "zero_point_term_to_add_eV": {"r²SCAN+rVV10": -0.15}}, {"quantity": "reaction energy", "definition": "The energy of the products apart less that of the surface before the step. It's negative where the step releases energy. The surface after is the lowest of 2 relaxed forms.", "eV": {"r²SCAN+rVV10": 0.2, "HSE06-D3(BJ)": 0.22, "rev-vdW-DF2": 0.11, "RPBE": -0.3}, "agreement": "The slab's 3 methods with dispersion agree on the sign, and span 0.11 eV, or 55% of r²SCAN+rVV10's value. RPBE, without dispersion, has the opposite sign to r²SCAN+rVV10.", "zero_point_term_to_add_eV": {"r²SCAN+rVV10": 0.06}}, {"quantity": "reaction energy before anything leaves", "definition": "The energy of the path's end less that of the surface before the step.", "eV": {"r²SCAN+rVV10": -0.01, "HSE06-D3(BJ)": -0.02, "rev-vdW-DF2": -0.06, "RPBE": -0.18}, "agreement": "The slab's 3 methods with dispersion agree on the sign, and span 0.05 eV.", "zero_point_term_to_add_eV": {"r²SCAN+rVV10": 0.07}}, {"quantity": "desorption energy of what leaves", "definition": "The energy of the products apart less that of the path's end. It includes the surface's relaxation afterwards, and no barrier to it was searched for.", "eV": {"r²SCAN+rVV10": 0.21, "HSE06-D3(BJ)": 0.24, "rev-vdW-DF2": 0.17, "RPBE": -0.11}, "agreement": "The slab's 3 methods with dispersion agree on the sign, and span 0.07 eV, or 33% of r²SCAN+rVV10's value. RPBE, without dispersion, has the opposite sign to r²SCAN+rVV10.", "zero_point_term_to_add_eV": {"r²SCAN+rVV10": -0.01}}], "rate_constants": {"about": "log₁₀ of rates in s⁻¹ over one saddle at one site, by harmonic transition-state theory. Each takes its method's energies, and r²SCAN+rVV10's quantum vibrations of the atoms that the zero-point terms cover, with those under 50 cm⁻¹ raised to that. The spread is that of the methods with dispersion. It isn't the whole error, since tunnelling, other paths, anharmonic motion and the other atoms' entropy are left out. None is given where a barrier is too low for the theory, or from a molecule that the method binds by under 3kT. They haven't been checked against measurements, and aren't rates of growth or etching.", "tables": [{"of": "From the surface before the step over the saddle.", "rates": [{"celsius": 400, "log10_per_second": {"r²SCAN+rVV10": 1.9, "HSE06-D3(BJ)": 1.3, "rev-vdW-DF2": 2.0, "RPBE": 1.7}, "spread_in_decades": 0.7}, {"celsius": 550, "log10_per_second": {"r²SCAN+rVV10": 3.9, "HSE06-D3(BJ)": 3.4, "rev-vdW-DF2": 4.0, "RPBE": 3.7}, "spread_in_decades": 0.6}, {"celsius": 700, "log10_per_second": {"r²SCAN+rVV10": 5.3, "HSE06-D3(BJ)": 4.9, "rev-vdW-DF2": 5.4, "RPBE": 5.2}, "spread_in_decades": 0.5}]}, {"of": "Backwards from the path's end over the saddle. The molecule can desorb instead, so this doesn't rank gases by how readily they react.", "rates": [{"celsius": 400, "log10_per_second": {"r²SCAN+rVV10": 0.8, "HSE06-D3(BJ)": 0.2, "rev-vdW-DF2": null, "RPBE": null}}, {"celsius": 550, "log10_per_second": {"r²SCAN+rVV10": null, "HSE06-D3(BJ)": 2.2, "rev-vdW-DF2": null, "RPBE": null}}]}]}, "notes": ["HSE06-D3(BJ)'s exact exchange is on VASP's coarser grid (PRECFOCK = Fast). "], "states": {"about": "All of these are r²SCAN+rVV10's, unless a key names another method. An atom's number is its place in the cell, and a bonded neighbour is any atom within about 1.3 times the sum of the covalent radii, which at a saddle can be a mere contact. Energies count from the surface before the step, with any arriving gas far away. An imaginary wavenumber is from DFT's curvature along a direction that the optimiser's model gave, so its size is roughly a lower limit. A slab's gap and edges are those of the whole thin slab at its k-points, surface states and underside included, so they aren't the material's own. Those points omit Γ, so they can overstate even the slab's gap, and serve only to compare states. Where a molecule has no bound empty level, its LUMO is a state of its box. The dipole is the whole cell's, and is positive where its positive end is on top. Bader's charges are from VASP's smooth valence density, in basins that critic2 found, and in tests lay up to 0.23 e from those of our DFT code (about 6% of Si's, and 10% of H's). ", "in_order": [{"state": "the surface before the step", "is": "a minimum", "energy_eV": 0.0, "lengths_Å": {"C126–H125": 3.7, "Ga2–C126": 1.99, "P3–H125": 1.42}, "bonded_neighbours_Å": {"Ga2": "C126 1.99, P3 2.52, Ga11 2.52, Ga10 2.53", "P3": "H125 1.42, Ga15 2.43, Ga14 2.43, Ga2 2.52", "H125": "P3 1.42", "C126": "H131 1.10, H132 1.10, C127 1.53, Ga2 1.99"}, "bader_charges_e": {"Ga2": 0.64, "P3": -0.13, "H125": -0.43, "C126": -0.2}, "gap_eV": {"r²SCAN+rVV10": 1.46, "HSE06-D3(BJ)": 1.92}, "band_edges_from_the_vacuum_eV": {"r²SCAN+rVV10": {"highest_filled": -4.79, "lowest_empty": -3.33}, "HSE06-D3(BJ)": {"highest_filled": -4.97, "lowest_empty": -3.05}}, "dipole_e_Å": -0.16}, {"state": "the path's start", "is": "a minimum", "energy_eV": 0.44, "lengths_Å": {"C126–H125": 3.02, "Ga2–C126": 1.98, "P3–H125": 1.44}, "other_bonds_since_the_reactants": "Ga2–P3 parted"}, {"state": "the saddle", "is": "a saddle", "energy_eV": 1.54, "lengths_Å": {"C126–H125": 1.56, "Ga2–C126": 2.18, "P3–H125": 1.69}, "angles_deg": {"Ga2–C126–H125": 55, "P3–H125–C126": 173}, "imaginary_wavenumber_per_cm": 1143, "bonded_neighbours_Å": {"Ga2": "H125 1.80, C126 2.18, Ga11 2.50, Ga10 2.50, P3 2.60", "P3": "H125 1.69, Ga15 2.39, Ga14 2.39, Ga2 2.60", "H125": "P3 1.69, Ga2 1.80", "C126": "H131 1.10, H132 1.10, C127 1.52, Ga2 2.18"}, "bader_charges_e": {"Ga2": 0.54, "P3": -0.73, "H125": 0.08, "C126": -0.29}, "gap_eV": {"r²SCAN+rVV10": 1.5, "HSE06-D3(BJ)": 1.96}, "dipole_e_Å": -0.11}, {"state": "the path's end", "is": "a minimum", "energy_eV": -0.01, "lengths_Å": {"C126–H125": 1.1, "Ga2–C126": 3.11, "P3–H125": 3.39}, "bonded_neighbours_Å": {"Ga2": "P3 2.38, Ga11 2.50, Ga10 2.51", "P3": "Ga2 2.38, Ga15 2.39, Ga14 2.39", "H125": "C126 1.10", "C126": "H131 1.09, H132 1.09, H125 1.10, C127 1.52"}, "bader_charges_e": {"Ga2": 0.44, "P3": -0.76, "H125": -0.07, "C126": 0.03}, "gap_eV": {"r²SCAN+rVV10": 1.49, "HSE06-D3(BJ)": 1.94}, "dipole_e_Å": -0.17}, {"state": "the surface after the step", "is": "a minimum", "bonded_neighbours_Å": {"Ga2": "P3 2.38, Ga11 2.51, Ga10 2.51", "P3": "Ga2 2.38, Ga15 2.38, Ga14 2.39"}, "bader_charges_e": {"Ga2": 0.41, "P3": -0.76}, "gap_eV": {"r²SCAN+rVV10": 1.48, "HSE06-D3(BJ)": 1.93}, "band_edges_from_the_vacuum_eV": {"r²SCAN+rVV10": {"highest_filled": -4.89, "lowest_empty": -3.42}, "HSE06-D3(BJ)": {"highest_filled": -5.05, "lowest_empty": -3.12}}, "dipole_e_Å": -0.29}, {"state": "the leaving gas", "is": "a molecule of C₂H₆", "lengths_Å": {"C126–H125": 1.09}, "bonded_neighbours_Å": {"H125": "C126 1.09", "C126": "H132 1.09, H125 1.09, H131 1.09, C127 1.52"}, "bader_charges_e": {"H125": -0.04, "C126": 0.12}, "homo_lumo_gap_eV": {"r²SCAN+rVV10": 8.34, "HSE06-D3(BJ)": 8.76}}]}, "structures": {"about": "Positions in Å of the reacting groups and the atoms that hold them, with the vacuum along +z. The slab is periodic in its plane, so two bonded atoms may be printed a cell apart. The minima and saddles are r²SCAN+rVV10's.", "the path's start": "Ga2 7.75 5.85 15.24; P3 7.76 9.63 15.13; Ga10 5.70 5.76 13.80; Ga11 9.80 5.79 13.79; Ga14 5.91 9.59 13.60; Ga15 9.60 9.58 13.60; H125 7.74 8.22 15.37; C126 7.81 5.83 17.21; C127 9.13 6.31 17.81; H128 9.15 6.21 18.90; H129 9.98 5.74 17.41; H130 9.31 7.37 17.57; H131 6.96 6.41 17.59; H132 7.61 4.78 17.48", "the saddle": "Ga2 7.76 6.55 14.97; P3 7.76 9.14 15.02; Ga10 5.67 5.83 13.80; Ga11 9.84 5.85 13.79; Ga14 5.87 9.52 13.60; Ga15 9.64 9.51 13.60; H125 7.73 7.90 16.16; C126 7.86 6.70 17.15; C127 9.25 7.00 17.71; H128 9.31 6.77 18.78; H129 10.01 6.41 17.20; H130 9.51 8.05 17.58; H131 7.07 7.20 17.70; H132 7.63 5.63 17.22", "the path's end": "Ga2 7.74 6.77 14.74; P3 7.75 9.12 15.12; Ga10 5.63 5.82 13.80; Ga11 9.86 5.84 13.78; Ga14 5.94 9.53 13.61; Ga15 9.55 9.52 13.61; H125 7.90 6.48 17.23; C126 8.06 5.43 17.53; C127 9.52 5.16 17.84; H128 9.67 4.12 18.15; H129 10.15 5.33 16.96; H130 9.89 5.81 18.64; H131 7.42 5.27 18.40; H132 7.69 4.77 16.73"}, "notes_on_the_results": {"doubts": ["As relaxed, the path's start differs from the surface as it was built and described: it has lost 1 Ga–P bond.", "The path's start lies 0.44 eV above the surface before the step. No path up to it was converged, so a higher saddle may lie there."]}, "run_times": ["relaxations with the learned potential PET-MAD and D3(BJ) (132 atoms): 48 s on 8 vCPUs (Intel Xeon).", "search for the step's paths with the learned potential PET-MAD and D3(BJ) (132 atoms): 1,495 s on 16 vCPUs (Intel Xeon).", "r²SCAN+rVV10 relaxation in VASP, with the learned potential PET-MAD choosing the steps, 3 runs (124 to 132 atoms): 1,453 to 13,747 s each on 32 vCPUs (AMD EPYC, Intel Xeon).", "r²SCAN+rVV10 single point in VASP, after a rough start in RPBE, 7 runs (124 to 132 atoms): 715 to 1,730 s each on 32 vCPUs (AMD EPYC, Intel Xeon).", "r²SCAN+rVV10 search for saddles and their ends in VASP, with the learned potential PET-MAD choosing the steps (132 atoms): 20,126 s on 32 vCPUs (AMD EPYC).", "r²SCAN+rVV10 relaxation of a molecule in VASP, with the learned potential PET-MAD choosing the steps (8 atoms): 98 s on 8 vCPUs (Intel Xeon).", "r²SCAN+rVV10 single point of a molecule in VASP, after a rough start in RPBE (8 atoms): 86 s on 8 vCPUs (Intel Xeon).", "rev-vdW-DF2 single point of a molecule in VASP, after a rough start in RPBE (8 atoms): 55 s on 8 vCPUs (AMD EPYC).", "RPBE single point of a molecule in VASP, after a rough start in RPBE (8 atoms): 29 s on 8 vCPUs (AMD EPYC).", "HSE06-D3(BJ) single point of a molecule in VASP, after a rough start in RPBE (8 atoms): 34 s on 8 vCPUs (AMD EPYC).", "rev-vdW-DF2 single point in VASP, after a rough start in RPBE, 4 runs (124 to 132 atoms): 541 to 1,116 s each on 16 vCPUs (AMD EPYC, Intel Xeon).", "RPBE single point in VASP, after a rough start in RPBE, 4 runs (124 to 132 atoms): 488 to 764 s each on 16 vCPUs (AMD EPYC, Intel Xeon).", "HSE06-D3(BJ) single point in VASP, after a rough start in RPBE, 4 runs (124 to 132 atoms): 2,632 to 5,362 s each on 32 vCPUs (AMD EPYC, Intel Xeon).", "r²SCAN+rVV10 force constants by finite differences in VASP, 4 runs (124 to 132 atoms): 11,910 to 35,101 s each on 32 vCPUs (AMD EPYC, Intel Xeon).", "r²SCAN+rVV10 force constants by finite differences in VASP (8 atoms): 1,396 s on 8 vCPUs (Intel Xeon)."]}